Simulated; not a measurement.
{"formula": "Ca3Co2O7", "space_group": "Cmc2_1", "property": "magnetic ordering temperature, exchange couplings and magnons", "method": {"name": "r²SCAN+U (U = 2.3 eV on Co) fit to collinear orders' energies, with a classical Monte Carlo", "program": "The DFT code and UppASD 6.0.2", "known_error": "On oxides and fluorides with a U it was mostly too low, and came within a quarter of the measured ordering temperature for 7 of 9 in our first test but only 1 of 11 in a second, where it gave 0.1 to 2 times the measured one, and it was far too high for a ferromagnetic iodide."}, "notes": ["These values belong to the calculated collinear order, which may well not be the real one, and another order would have others.", "The couplings are from the energies of collinear orders, with the relaxed crystal held. 20 runs were made, in cells of up to 48 atoms. The k-meshes have 32 to 72 points.", "The model leaves out anisotropy, which can hold a collinear order against a small gain.", "The Curie–Weiss temperature is much rougher than an ordering temperature, and can have the wrong sign where couplings compete.", "A coupling's neighbours are the number of such pairs that an atom of its first site has, on average.", "With the same couplings, quantum spins S would have mean-field and Curie–Weiss temperatures (S + 1)/S times as large as these classical ones.", "With a U the couplings and magnons may still be too strong. Classical spins order too low, which can hide that in the temperature.", "The remaining notes are on the crystal's structure and ground state.", "In our tests on oxides, the gap in r²SCAN with a U missed measured ones by 0.5 eV on average, and was about as often too wide as too narrow.", "r²SCAN+U can choose the wrong magnetic order, or give one to a crystal that really has none."], "caution": "Some of these results are doubtful; see the notes after them.", "structure": {"cell": {"a": 19.208, "b": 5.178, "c": 5.248}, "sites": [["Ca", "4a", 0, 0.2445, 0], ["Ca", "8b", 0.186, 0.2469, 0.0775], ["Co", "8b", 0.0972, 0.2497, 0.5409], ["O", "4a", 0, 0.314, 0.5539], ["O", "8b", 0.0847, 0.0418, 0.2435], ["O", "8b", 0.1088, 0.4602, 0.8371], ["O", "8b", 0.1946, 0.2105, 0.5423]], "relaxed_in": "r²SCAN+U (U = 2.3 eV on Co)", "starting_structure": "a calculated one from the Materials Project"}, "values": {"neel_temperature_K": null, "mean_field_temperature_K": null, "curie_weiss_temperature_K": 53, "model_keeps_the_order": false, "magnon_bandwidth_meV": null, "mean_spins_with_what_they_induce_μB": {"Co": 1.0}, "chief_couplings": [{"pair": "Co–Co", "distance_Å": 3.69, "neighbours": 2, "spins": "opposed", "J_meV": 1.44}, {"pair": "Co–Co", "distance_Å": 3.69, "neighbours": 2, "spins": "opposed", "J_meV": 1.43}, {"pair": "Co–Co", "distance_Å": 3.74, "neighbours": 1, "spins": "parallel", "J_meV": 3.02}, {"pair": "Co–Co", "distance_Å": 5.18, "neighbours": 2, "spins": "parallel", "J_meV": 0.78}, {"pair": "Co–Co", "distance_Å": 5.25, "neighbours": 2, "spins": "parallel", "J_meV": 0.46}, {"pair": "Co–Co", "distance_Å": 5.25, "neighbours": 2, "spins": "opposed", "J_meV": -0.3}, {"pair": "Co–Co", "distance_Å": 5.25, "neighbours": 2, "spins": "opposed", "J_meV": 0.21}, {"pair": "Co–Co", "distance_Å": 7.37, "neighbours": 2, "spins": "parallel", "J_meV": 1.31}]}, "ground_state": {"method": "r²SCAN+U", "program": "dft", "energy_above_hull_meV_per_atom": 83, "magnetic_order": "antiferromagnetic"}, "notes_on_the_results": {"notes": ["They are fitted to E = −Σ J e·e over pairs of unit vectors, so a positive J favours parallel spins. There are 12 couplings, out to 7.4 Å, which take in those of longer bonds. Of the couplings, 4 are too small to tell from none, and taken as none. The fit has no separate term for one bond within that reach, at 7.37 Å, so its coupling is either missing or taken in by others. The fit misses the energies by 0.09 meV per spin, where those energies span 10 meV per spin. One of the orders lies 5.6 meV per spin below the calculated order.", "All of one atom's couplings add up to: Co +2.55 meV. In such a sum each counts as positive where it favours this order. In the model, parallel spins lie 5.6 meV per spin below this order, with the structure held.", "Cooled in UppASD, the model ends in a spiral or canted state, 5.6 meV per spin below this order. That gain is 81.4% of the cooled state's energy. In that state the Co–Co pairs at 3.69 Å that are opposed in this order have a mean cosine of +1.00, and the Co–Co pairs at 5.25 Å that are opposed in this order have a mean cosine of +1.00.", "In a classical Monte Carlo (UppASD) the cooled state orders at 35 K, against 53 K in mean field. Since that state isn't the collinear order that was calculated, neither of its temperatures is given as a value. In one direction its order has next to no stiffness, since its layers or chains are hardly coupled or since couplings cancel, and a lone layer or chain of such spins never quite orders. So the Monte Carlo's figure is only an estimate: the temperature at which the order spreads across the finite sample that was simulated, or across one of its layers. Whether and where the real crystal orders would depend on its anisotropy and on quantum fluctuations, which are left out."]}, "run_times": {"this_property": ["r²SCAN+U single point, 20 runs (spin-polarised): from 18 s (24 atoms, 72 k-points) to 84 s (48 atoms, 40 k-points) on 16 vCPUs (AMD EPYC), summing to 14 min.", "UppASD, classical Heisenberg Monte Carlo temperature scan with the model's ground state (4 spins and 30 couplings per cell, supercells of some thousands of spins): 63 s on 16 vCPUs (AMD EPYC).", "Together these used 4.0 vCPU-hours."]}}